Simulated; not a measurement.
{"title": "The resistivity that dilute N adds to NiSi", "method": "Plane-wave PAW DFT in our DFT code, at 570 eV with a Fermi–Dirac smearing of 0.1 eV. In a small cell of 64 sites, r²SCAN relaxed each defect from one or more shaken starts with no symmetry, and the lowest end was searched for lower electronic and magnetic states in each functional but LAK, which is run without spin, and only where r²SCAN finds no moment. A moment that gains under 0.01 eV is dropped. That form, and up to two within 0.2 eV of it, were then relaxed with their symmetry held in a large cell of 192 sites at the crystal's own lattice, which chose between them. The resistivity is that of a lone defect in the infinite metal, to all orders in the large cell's self-consistent potential (on 3×3×3 k-points), and is averaged over its equivalent sites and orientations. One at.% is one defect for each 100 of the crystal's atoms. Between the sites, a separate search in that small cell began from the host's own relaxed interstitials, with the guest in the place of a neighbouring host atom. Up to five of its lowest new ends were further starts, and were ranked in the large cell too. One is taken if it's lower by about 0.02 eV or more. At the Si site, a separate search in that small cell began with the guest in holes beside the empty site, or in the place of an unlike neighbour that had moved onto it. A few of its lowest new ends were further starts, and were ranked in the large cell too. One is taken if it's lower by about 0.02 eV or more. At the Si site, a lower form of another sort, with the guest well off that site or a host atom off its own, is given separately, as a pair. Its gain is from the final runs, while the energies of the next lowest ends are the relaxations', so the two can differ. PBEsol, RPBE and LAK take the same structure, scaled to their own volume of the crystal. It's the cold, dilute limit, with no phonons, clusters or Kondo effect, and with no spin–orbit coupling unless that is named.", "our tests": "In our r²SCAN tests on about ten symmetric defects in six good metals, a denser mesh or a smearing of 0.04 eV changed the resistivity by at most 2%, and a cell of half the size by at most 4% (or 5% for one very weak scatterer). On 28 impurities' places, about twice as many fresh starts of the same kinds found nothing lower by more than about 0.01 eV, but other kinds of start often did. The functionals' spread is no bound on the error. Every guest between the sites also had a separate search, which began with it in a host atom's place. That found a lower form for about one in twelve, all in compounds, and their records give that form or tell of it. About half of all the guests between the sites also had a wider search in VASP, which led to a form lower than ours for about 4% of them, so some of the rest probably have one too. Where H, B, C, N, O, F, P, S, Cl or Ar stands for a host atom, it was also searched from farther off that site. That found a lower form or pair at about one site in five, as their records say. Other guests had that search only in a few roomy hosts. About 600 of the searched sites also had a wider search in VASP, which led to a still lower form or pair at about 4% of them, so some of the rest probably have one too.", "lab check": "This method passed its lab check on elemental metals. The main method differed from the measured residual resistivities of 67 solutes and vacancies, in 12 elemental metals, by 30% on average, where our limit for passing is 35%. The 6 vacancies were off by a factor of 1.6 on average (5 too high), and the 12 solutes in cobalt by a factor of 1.6 on average (11 too low). The worst was a magnetic solute, too low by a factor of 4.9 in r²SCAN, but within a quarter in three other functionals. The main method differed from 6 less certain values, among them Ru's only two, by a factor of 2.3 on average. We found no measurement for Rh, Ir or a compound.", "host": {"formula": "NiSi", "structure": "MnP type", "space group": "Pnma (62)", "a, b and c in r²SCAN, Å": [5.112, 3.343, 5.573]}, "defects": [{"defect": "N between the sites", "the added resistivity in the dilute limit, in µΩ·cm per at.%, as a mean over directions": {"r²SCAN": 21.5, "PBEsol": 21.4, "RPBE": 22.2, "LAK": 22.1}, "the methods' range, as % of their mean": 4, "that resistivity along each axis, in r²SCAN": {"a": 16.3, "b": 25.9, "c": 22.3}, "that resistivity from the small cell, in r²SCAN": {"relaxed": 21.2}, "the relaxed defect, in r²SCAN": {"nearest atoms' distances from it, Å (and those of their sites in the perfect crystal)": ["1 Si at 1.71 (1.48)", "1 Si at 1.82 (1.92)", "1 Ni at 1.93 (1.83)", "2 Ni at 1.99 (1.70)"], "largest move of a host atom, Å": 0.29, "swelling of the crystal at a fixed number of sites, Å³, from the stress": 9.2, "Bader charge, e": -2.02, "host atoms' median Bader charges, e": {"Ni": -0.52, "Si": 0.52}}, "search": {"starts": 8, "of which ended in this form": 3, "next lowest ends, in r²SCAN": [{"eV higher, in the small cell": 0.22, "nearest atoms": {"Si": 3, "Ni": 1}, "shortest distance, Å": 1.75}, {"eV higher, in the large cell": 0.23, "nearest atoms": {"Si": 3, "Ni": 1}, "shortest distance, Å": 1.8}, {"eV higher, in the small cell": 0.72, "nearest atoms": {"Si": 3, "Ni": 2}, "shortest distance, Å": 1.8}]}}, {"defect": "N bound to a vacancy on the Ni site", "the added resistivity in the dilute limit, in µΩ·cm per at.%, as a mean over directions": {"r²SCAN": 26.7, "PBEsol": 26.5, "RPBE": 27.1, "LAK": 27.3}, "the methods' range, as % of their mean": 3, "that resistivity along each axis, in r²SCAN": {"a": 17.4, "b": 25.1, "c": 37.7}, "that resistivity from the small cell, in r²SCAN": {"relaxed": 27.0, "with the host's atoms left on their sites": 27.3}, "the relaxed defect, in r²SCAN": {"nearest atoms' distances from it, Å (and those of their sites in the perfect crystal)": ["1 Si at 1.80 (2.02)", "2 Si at 1.82 (1.90)", "1 Ni at 1.93 (1.63)"], "largest move of a host atom, Å": 0.5, "distance from the site's middle, Å": 1.03, "swelling of the crystal at a fixed number of sites, Å³, from the stress": 2.8, "Bader charge, e": -2.28, "host atoms' median Bader charges, e": {"Ni": -0.52, "Si": 0.52}}, "search": {"starts": 7, "of which ended in this form": 3, "next lowest ends, in r²SCAN": [{"eV higher, in the small cell": 0.66, "nearest atoms": {"Si": 3, "Ni": 1}, "shortest distance, Å": 1.81}, {"eV higher, in the small cell": 0.67, "nearest atoms": {"Si": 3, "Ni": 1}, "shortest distance, Å": 1.77}, {"eV higher, in the small cell": 1.15, "nearest atoms": {"Si": 4}, "shortest distance, Å": 1.81}]}}, {"defect": "N bound to a vacancy on the Si site", "the added resistivity in the dilute limit, in µΩ·cm per at.%, as a mean over directions": {"r²SCAN": 32.5, "PBEsol": 31.3, "RPBE": 31.6, "LAK": 33.3}, "the methods' range, as % of their mean": 6, "that resistivity along each axis, in r²SCAN": {"a": 26.1, "b": 29.5, "c": 41.9}, "that resistivity from the small cell, in r²SCAN": {"relaxed": 33.1, "with the host's atoms left on their sites": 26.1}, "the relaxed defect, in r²SCAN": {"nearest atoms' distances from it, Å (and those of their sites in the perfect crystal)": ["2 Si at 1.87 (2.18)", "1 Ni at 1.92 (1.64)", "1 Ni at 2.06 (2.32)"], "largest move of a host atom, Å": 0.33, "distance from the site's middle, Å": 0.76, "swelling of the crystal at a fixed number of sites, Å³, from the stress": -2.3, "Bader charge, e": -1.75, "host atoms' median Bader charges, e": {"Ni": -0.52, "Si": 0.52}}, "search": {"starts": 7, "of which ended in this form": 5, "next lowest ends, in r²SCAN": [{"eV higher, in the small cell": 0.22, "nearest atoms": {"Ni": 3}, "shortest distance, Å": 1.88}]}, "doubts": ["Some of these results are doubtful; see the notes after them."], "notes_on_the_results": {"doubts": ["In r²SCAN it's only metastable, since the same atoms are 0.21 eV lower as a pair: N at a vacancy of Ni, near Ni on the Si site."]}}], "lower pairs": [{"defect": "N at a vacancy of Ni, near Ni on the Si site", "the added resistivity in the dilute limit, in µΩ·cm per at.%, as a mean over directions": {"r²SCAN": 34.6, "PBEsol": 34.1, "RPBE": 34.8, "LAK": 35.3}, "the methods' range, as % of their mean": 3, "its energy less that of N bound to a vacancy on the Si site, which has the same atoms, eV": {"r²SCAN": -0.21, "PBEsol": -0.2, "RPBE": -0.18}, "that resistivity along each axis, in r²SCAN": {"a": 25.6, "b": 32.4, "c": 45.7}, "that resistivity from the small cell, in r²SCAN": {"relaxed": 35.0}, "the relaxed defect, in r²SCAN": {"nearest atoms' distances from it, Å (and those of their sites in the perfect crystal)": ["1 Si at 1.75 (1.74)", "1 Si at 1.75 (1.95)", "1 Ni at 1.88 (1.06)", "1 Ni at 1.88 (1.63)"], "largest move of a host atom, Å": 1.85, "distance from the site's middle, Å": 2.13, "its distance from the nearest site, which is Ni's, Å": 1.06, "host atoms that moved over 1 Å": ["Ni by 1.85 Å, to 0.54 Å from the nearest site, which is Si's"], "swelling of the crystal at a fixed number of sites, Å³, from the stress": 0.6, "Bader charge, e": -1.99, "host atoms' median Bader charges, e": {"Ni": -0.52, "Si": 0.52}}, "search": {"starts": 9, "of which ended in this form": 1, "next lowest ends, in r²SCAN": [{"eV higher, in the large cell": 0.01, "nearest atoms": {"Si": 2, "Ni": 2}, "shortest distance, Å": 1.79}, {"eV higher, in the large cell": 0.2, "nearest atoms": {"Si": 2, "Ni": 2}, "shortest distance, Å": 1.87}]}, "doubts": ["Some of these results are doubtful; see the notes after them."], "notes_on_the_results": {"doubts": ["Another form lies within 0.04 eV, and may be the real one."]}}], "where it sits": {"about": "Each place's energy over the lowest one's, in eV, with any host atom that it replaces returned to the crystal. Vibrations are left out, and this doesn't say how much dissolves. Those of the lower pairs that have a displaced host atom are left out of all this, and can be the lowest near a bound. The energies depend on the host's chemical potentials, and are given at the two outer bounds, where one of its own point defects costs nothing. A compound that forms a second phase first can stop an eV or more short of either. A functional is left out if those defects lack it, or if in it they would form by themselves. A place that is lowest at both bounds is lowest at any composition, and otherwise these don't settle it.", "at the bound that is rich in Ni": {"between the sites": {"r²SCAN": 0.0, "PBEsol": 0.0, "RPBE": 0.0}, "bound to a vacancy on the Ni site": {"r²SCAN": 0.29, "PBEsol": 0.33, "RPBE": 0.25}, "bound to a vacancy on the Si site": {"r²SCAN": 0.1, "PBEsol": 0.14, "RPBE": 0.04}}, "at the bound that is rich in Si": {"between the sites": {"r²SCAN": 1.81, "PBEsol": 1.74, "RPBE": 1.62}, "bound to a vacancy on the Ni site": {"r²SCAN": 0.0, "PBEsol": 0.0, "RPBE": 0.0}, "bound to a vacancy on the Si site": {"r²SCAN": 4.02, "PBEsol": 3.94, "RPBE": 3.53}}, "halfway between those": {"between the sites": {"r²SCAN": 0.76, "PBEsol": 0.71, "RPBE": 0.68}, "bound to a vacancy on the Ni site": {"r²SCAN": 0.0, "PBEsol": 0.0, "RPBE": 0.0}, "bound to a vacancy on the Si site": {"r²SCAN": 1.91, "PBEsol": 1.88, "RPBE": 1.66}}}, "series": ["The resistivity of N between the sites in conductors for wiring", "The resistivity of foreign atoms between the sites of NiSi", "The resistivity of N in place of an atom in conductors for wiring", "The resistivity of foreign atoms on the Ni site of NiSi", "The resistivity of foreign atoms on the Si site of NiSi", "The resistivity of N paired with a vacancy or a displaced atom in conductors for wiring"], "structures, in r²SCAN": {"crystal": {"primitive vectors, Å": [[0.0, -3.3428, 0.0], [-5.1118, 0.0, 0.0], [0.0, 0.0, -5.5733]], "atoms, Å": ["Ni -5.0729 -2.5071 -1.7332", "Ni -2.5949 -0.8357 -4.5198", "Ni -0.039 -0.8357 -3.8401", "Ni -2.517 -2.5071 -1.0535", "Si -4.1978 -2.5071 -5.1098", "Si -3.47 -0.8357 -2.3232", "Si -0.914 -0.8357 -0.4635", "Si -1.6419 -2.5071 -3.2501"], "supercell, in primitive vectors": [[-3, 2, 0], [-3, -2, 0], [3, 0, 2]]}, "N between the sites": {"place in the crystal, Å": [0.194, -0.836, -2.029], "nearest atoms, from there": ["N 0 0 0", "Si 1.7 0 -0.193", "Si -1.086 0 1.462", "Ni -0.285 0 -1.912", "Ni -0.184 1.946 0.38", "Ni -0.184 -1.946 0.38", "Si -1.853 1.753 -1.24", "Si -1.853 -1.753 -1.24", "Si 0.737 1.755 2.529", "Si 0.737 -1.755 2.529", "Ni 2.435 1.763 1.002", "Ni 2.435 -1.763 1.002", "Ni -2.699 1.69 0.964", "Ni -2.699 -1.69 0.964", "Ni 2.289 0 -2.443", "Si 0.713 1.694 -3.091", "Si 0.713 -1.694 -3.091", "Si -3.619 0 -0.29", "Ni -0.223 0 3.67", "Si 1.456 3.398 -0.313", "Si 1.456 -3.398 -0.313", "Ni -2.779 0 -2.474", "Ni 2.297 0 3.045", "Ni -0.238 -3.37 -1.835", "Ni -0.238 3.37 -1.835", "Si 3.269 1.713 -1.219", "Si 3.269 -1.713 -1.219"]}, "N bound to a vacancy on the Ni site": {"place in the crystal, Å": [-5.073, -2.507, -1.733], "nearest atoms, from there": ["N -0.96 0 0.365", "Si -1.187 0 -1.421", "Si -0.973 1.589 1.245", "Si -0.973 -1.589 1.245", "Si 1.614 -1.671 -0.591", "Si 1.614 1.671 -0.591", "Si 1.098 0 2.329", "Ni 2.573 0 0.657", "Ni -0.021 1.801 -2.169", "Ni -0.021 -1.801 -2.169", "Ni -2.847 0 0.783", "Ni 0.002 -3.269 0.009", "Ni 0.002 3.269 0.009", "Si 0.877 0 -3.305", "Si 3.432 0 -1.532", "Ni -0.073 -1.623 3.402", "Ni -0.073 1.623 3.402", "Si -3.561 1.646 -0.579", "Si -3.561 -1.646 -0.579", "Si -1.689 3.301 -1.517", "Si -1.689 -3.301 -1.517", "Ni -2.562 1.527 -2.695", "Ni -2.562 -1.527 -2.695", "Si 0.884 3.33 2.177", "Si 0.884 -3.33 2.177", "Ni 2.492 -1.681 -2.793", "Ni 2.492 1.681 -2.793"]}, "N bound to a vacancy on the Si site": {"place in the crystal, Å": [-4.198, -2.507, -5.11], "nearest atoms, from there": ["N -0.458 0 -0.612", "Ni 1.423 0 -1.459", "Si -1.614 -1.455 -0.79", "Si -1.614 1.455 -0.79", "Ni -1.002 1.723 1.404", "Ni -1.002 -1.723 1.404", "Ni 1.616 -1.727 0.627", "Ni 1.616 1.727 0.627", "Ni -0.874 0 -2.484", "Si 2.513 0 1.83", "Si -2.53 0 1.916", "Si -0.016 -3.291 0.032", "Si -0.016 3.291 0.032", "Si 0.735 -1.662 2.792", "Si 0.735 1.662 2.792", "Si 0.731 1.701 -2.865", "Si 0.731 -1.701 -2.865", "Ni -0.858 0 3.411", "Si 3.238 1.624 -0.923", "Si 3.238 -1.624 -0.923", "Ni -3.413 0 -1.55", "Ni -3.464 1.626 0.584", "Ni -3.464 -1.626 0.584", "Ni -0.883 3.234 -2.163", "Ni -0.883 -3.234 -2.163", "Ni 1.67 3.304 -1.511", "Ni 1.67 -3.304 -1.511"]}, "N at a vacancy of Ni, near Ni on the Si site": {"place of the site that lost its atom, Å": [-4.198, -2.507, -5.11], "nearest atoms, from there": ["Ni -0.434 -0.253 0.193", "N 0.036 -1.897 0.974", "Ni 1.67 0.005 -1.519", "Ni 1.585 1.679 0.589", "Ni -0.899 0.021 -2.267", "Si -1.708 1.579 -0.825", "Ni -1.011 1.811 1.355", "Ni 1.843 -1.675 0.523", "Si -1.88 -1.578 -0.96", "Si -2.439 -0.026 1.74", "Si 2.552 0.003 1.795", "Si 0.312 -1.706 2.697", "Si 0.725 -1.647 -2.743", "Si 0.72 1.645 -2.767", "Si 0.729 1.662 2.755", "Si 0.008 3.327 0.002", "Si 0.044 -3.375 0.03", "Ni -0.902 0.115 3.405", "Si 3.266 1.647 -0.919", "Ni -3.46 0.048 -1.526", "Si 3.365 -1.653 -1.02", "Ni -3.519 1.696 0.591", "Ni -3.52 -1.698 0.589", "Ni -0.876 -3.303 -2.117", "Ni 1.683 3.326 -1.52", "Ni -0.875 3.3 -2.185", "Ni 1.704 -3.351 -1.532", "Si 2.609 -3.337 1.841", "Si -2.569 -3.374 1.862", "Ni -0.931 -3.501 3.446", "Ni -0.963 -5.02 1.27"]}}, "run_times": ["r²SCAN relaxation of the perfect crystal in our DFT code (8 atoms): 19 s on 8 vCPUs (AMD EPYC).", "r²SCAN relaxations from several starts, without symmetry, in our DFT code, 6 runs (64 to 65 atoms): 299 to 2,912 s each on 16 vCPUs (AMD EPYC, Intel Xeon).", "r²SCAN relaxation in our DFT code, 6 runs (192 to 193 atoms): 298 to 1,198 s each on 16 vCPUs (AMD EPYC, Intel Xeon).", "r²SCAN search for lower electronic states in our DFT code, 4 runs (64 to 65 atoms): 334 to 817 s each on 16 vCPUs (AMD EPYC, Intel Xeon).", "PBEsol stresses of the perfect crystal, for its volume, in our DFT code (8 atoms): 35 s on 8 vCPUs (AMD EPYC).", "PBEsol search for lower electronic states in our DFT code, 4 runs (64 to 65 atoms): 182 to 572 s each on 16 vCPUs (AMD EPYC, Intel Xeon).", "RPBE stresses of the perfect crystal, for its volume, in our DFT code (8 atoms): 35 s on 8 vCPUs (AMD EPYC).", "RPBE search for lower electronic states in our DFT code, 4 runs (64 to 65 atoms): 153 to 349 s each on 16 vCPUs (AMD EPYC, Intel Xeon).", "r²SCAN residual resistivity in our DFT code, 10 runs (64 to 193 atoms): 125 to 936 s each on 16 vCPUs (AMD EPYC, Intel Xeon).", "PBEsol residual resistivity in our DFT code, 4 runs (192 to 193 atoms): 313 to 1,059 s each on 16 vCPUs (AMD EPYC, Intel Xeon).", "RPBE residual resistivity in our DFT code, 3 runs (192 to 193 atoms): 288 to 430 s each on 16 vCPUs (AMD EPYC).", "LAK stresses of the perfect crystal, for its volume, in our DFT code (8 atoms): 39 s on 8 vCPUs (AMD EPYC).", "LAK residual resistivity in our DFT code, 4 runs (192 to 193 atoms): 354 to 880 s each on 16 vCPUs (AMD EPYC, Intel Xeon).", "r²SCAN single point on the perfect supercell in our DFT code, 2 runs (64 to 192 atoms): 13 to 29 s each on 16 vCPUs (AMD EPYC).", "PBEsol single point on the perfect supercell in our DFT code (192 atoms): 24 s on 16 vCPUs (AMD EPYC).", "RPBE single point on the perfect supercell in our DFT code (192 atoms): 25 s on 16 vCPUs (AMD EPYC).", "r²SCAN stresses of the perfect crystal, for its volume, in our DFT code (8 atoms): 59 s on 8 vCPUs (AMD EPYC).", "RPBE residual resistivity in our DFT code, in which at least one calculation stopped for want of memory: 340 s on 16 vCPUs (Intel Xeon).", "RPBE residual resistivity in our DFT code (192 atoms): 20 s on one H100."]}